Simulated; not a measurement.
{"material": "amorphous SiO₂/largely crystalline HfO₂ with an oxide layer of 50% Sm and 50% Te", "family": "dipole layers between amorphous silica and largely crystalline hafnia", "design": {"dopant": "Sm", "codopant": "Te", "share": 50}, "added_cations_1e14_per_cm2": {"Sm": 3.63, "Te": 3.63}, "method": "Learned potentials made this structure. NEP89 quenched the two films, and PET-MAD relaxed them, and then, with every mass set to 25 u, melted the middle of the stack at 5000 K, held it at 3200 K for 4.5 ps, cooled it to 1400 K in 9 ps and then to 100 K, and relaxed it. r²SCAN in our DFT code at 500 eV (PAW, Γ point, dipole correction) then relaxed it for up to 12 steps, towards 0.12 eV/Å. Atoms tagged 0 stayed where the potentials put them, and those tagged 2 moved as one body. The undoped stacks' and crystalline oxides' values were calculated beforehand in our DFT code, with the same PAW files. A threshold shift is the vacuum step of a blank, which is the same stack with a layer of HfO₂, less this stack's. The learned potential is poor for open 4f shells, so it melted Y in place of Sm, and only the DFT relaxation tells the two apart. There Sm is trivalent, with its 4f electrons held in the core, so their levels are left out of the gap.", "check_against_measurements": "This method missed its check: for six elements, differences between mean shifts were 0.32 V off, where 0.25 was allowed and predicting no change gives 0.44. That supports a large change's direction, and not its size. The other quantities are unchecked. No measured shift was compared for Sm. No measured shift was compared for Te.", "limits": "There is no silicon channel, gate metal or fixed charge, and the layer was put at the interface by hand. The potentials have no explicit long-range electrostatics. PET-MAD's energies favour large dipoles more than r²SCAN's do, so it probably exaggerates differences between layers. The slab's free faces can set its gap. The melt's height is fixed by an assumed volume for each oxide, which the added thickness mostly repeats.", "note": "This is one small glass. Its step scatters from glass to glass by 0.6 to 1.2 V, depending on the layer, so only the mean of many is a prediction. A state's shares are as our DFT code divides it among the atoms, and another division would give other shares.", "caution": "Some of these results are doubtful; see the notes after them.", "zero_of_the_shifts": "The blank only adds HfO₂ to HfO₂, which should shift nothing, yet its vacuum step lies 0.26 ± 0.05 V from that of the stack with no layer, for an unknown cause. So the zero of these shifts is unsure by about that much, and those from the blank were mostly more negative than the measured ones.", "threshold_shift_of_all_cells_V": {"mean": -0.492, "standard_error": 0.078, "cells": 128, "mean_from_the_stack_with_no_layer": -0.228}, "r2SCAN": {"vacuum_step_hafnia_less_silica_eV": -0.389, "slab_gap_eV": 3.315, "highest_filled_state_shares": {"O": 0.74, "Si": 0.0, "Hf": 0.05, "Te": 0.21, "Sm": 0.0}, "lowest_empty_state_shares": {"O": 0.47, "Si": 0.02, "Hf": 0.02, "Te": 0.46, "Sm": 0.03}, "threshold_shift_V": -0.782, "largest_force_left_eV_per_angstrom": 1.126, "dopants": {"Sm": {"effective_coordination_number": 5.16, "oxygen_bond_angstrom": 2.291, "share_of_its_oxygens_on_Si": 0.25, "share_of_its_oxygens_on_Hf": 0.7}, "Te": {"effective_coordination_number": 3.4, "oxygen_bond_angstrom": 1.923, "share_of_its_oxygens_on_Si": 0.21, "share_of_its_oxygens_on_Hf": 0.64}}, "Si_O_Si_bridges": 44, "oxygens_on_one_Si": 8, "O_O_bonds": 0}, "structure_from_the_learned_potentials": {"cell_angstrom": [10.5, 10.5, 29.0], "elements": "O O O O O Si Si O O O O O O O Si O O Si O O O Si Si Si Si O O Si O O O Si O Si O O O O O O O Si O O O Si O Si O O Si Si O O Si O Si O O Si Si O O O Si O Si O O Si O Si Hf Hf Hf Hf Hf O O O O Hf O O Hf O Hf Hf Hf O O O O Hf O Hf O O O O O O O O O O O O O O O Hf Hf O Hf O Hf O O O Hf O Hf O O O O Hf O Hf O Hf Hf Hf O O O O O O O O O Hf O O O O Te O Te Sm O O O O O Te Sm O Sm Te Sm O O O", "tags": "1110111100111110000111101000101100000110110110000100000100101100011000012121212121222121221112221112222122112112122122121111221111112122122122111111111111111111111111", "positions_angstrom": [[4.555, 9.31, 17.654], [2.165, 7.359, 10.064], [1.985, 4.686, 9.884], [6.349, 4.383, 5.537], [6.815, 8.972, 9.078], [2.726, 6.941, 13.428], [2.636, 5.944, 10.656], [4.178, 5.768, 10.284], [3.03, 7.819, 5.889], [0.044, 4.913, 8.268], [0.018, 0.444, 9.565], [9.868, 3.554, 13.659], [8.027, 0.61, 10.058], [6.372, 5.096, 11.353], [2.811, 9.826, 12.114], [4.617, 9.996, 6.058], [5.6, 1.878, 5.543], [1.66, 4.864, 8.324], [2.139, 3.711, 7.292], [2.226, 5.846, 12.232], [7.637, 9.262, 11.758], [6.508, 3.494, 11.273], [2.439, 8.733, 9.237], [7.954, 4.515, 5.801], [5.687, 6.225, 10.471], [3.749, 8.804, 8.238], [10.024, 2.492, 7.223], [2.183, 3.877, 5.671], [6.463, 3.004, 9.729], [4.959, 3.397, 7.617], [1.67, 10.346, 13.205], [8.825, 2.454, 12.989], [3.728, 3.622, 5.241], [8.817, 10.15, 5.937], [9.662, 0.844, 5.206], [1.021, 2.878, 5.075], [1.15, 9.013, 8.236], [5.371, 2.673, 12.099], [6.425, 6.434, 9.065], [2.187, 6.271, 7.729], [7.872, 1.83, 14.11], [4.003, 1.947, 11.527], [5.723, 0.973, 8.016], [9.276, 8.703, 9.763], [2.451, 9.763, 10.518], [6.803, 7.678, 8.088], [1.872, 5.429, 5.262], [10.202, 9.527, 8.72], [5.679, 7.827, 6.919], [4.045, 0.394, 12.122], [5.149, 3.364, 5.989], [10.038, 2.383, 5.595], [9.385, 9.998, 7.439], [8.171, 4.303, 7.417], [5.798, 0.552, 6.434], [4.113, 1.983, 9.882], [9.48, 3.697, 8.165], [8.848, 3.365, 5.055], [9.679, 1.551, 11.899], [4.233, 8.568, 6.724], [7.887, 9.501, 10.162], [9.333, 2.92, 9.601], [7.244, 10.468, 6.054], [8.555, 5.945, 5.285], [9.135, 7.288, 6.004], [2.722, 2.682, 12.1], [5.296, 2.329, 8.806], [8.223, 7.359, 7.363], [0.26, 7.228, 6.182], [1.817, 6.752, 6.217], [8.934, 8.699, 5.203], [9.438, 1.429, 10.264], [1.16, 1.317, 23.509], [8.815, 6.521, 18.24], [3.755, 3.068, 22.424], [0.405, 4.642, 19.85], [9.003, 6.568, 22.4], [2.987, 6.624, 16.691], [2.638, 4.816, 22.128], [1.945, 4.4, 18.304], [7.883, 4.818, 22.116], [1.057, 6.163, 16.171], [5.126, 3.072, 23.897], [7.568, 10.062, 23.934], [6.42, 1.316, 23.52], [9.232, 1.465, 18.346], [3.756, 6.569, 22.421], [2.694, 2.91, 17.165], [9.001, 10.067, 22.4], [2.312, 3.065, 23.945], [4.026, 6.273, 14.049], [4.407, 6.488, 20.113], [9.111, 10.105, 20.248], [6.42, 4.817, 23.517], [10.37, 3.067, 23.876], [1.164, 4.815, 23.511], [9.624, 4.543, 18.204], [7.039, 2.467, 17.042], [4.456, 4.864, 18.066], [5.165, 1.324, 21.938], [5.165, 8.318, 21.937], [7.569, 6.568, 23.932], [2.311, 6.568, 23.937], [3.917, 10.262, 20.196], [7.884, 8.317, 22.113], [10.412, 1.321, 21.919], [1.177, 10.129, 19.791], [9.246, 3.129, 20.333], [10.413, 8.321, 21.921], [1.671, 4.358, 15.655], [2.184, 9.805, 16.265], [6.422, 8.315, 23.516], [2.696, 10.303, 18.421], [7.568, 3.069, 23.934], [1.164, 8.318, 23.508], [9.461, 6.539, 20.168], [3.753, 10.071, 22.42], [5.124, 10.071, 23.892], [6.574, 2.899, 19.777], [2.31, 10.068, 23.941], [6.2, 2.3, 15.378], [9.412, 6.208, 16.078], [8.167, 3.188, 18.56], [0.649, 6.644, 18.094], [10.371, 6.569, 23.875], [5.124, 6.569, 23.897], [4.121, 3.177, 20.33], [5.126, 1.463, 19.811], [6.624, 4.351, 15.008], [0.597, 8.086, 19.797], [9.709, 8.529, 18.27], [5.48, 4.67, 19.782], [9.001, 3.068, 22.401], [0.152, 1.406, 19.778], [2.637, 1.32, 22.126], [10.412, 4.816, 21.923], [1.791, 1.851, 15.146], [2.639, 8.321, 22.127], [5.163, 4.822, 21.938], [1.604, 6.305, 20.343], [10.368, 10.073, 23.874], [7.884, 1.317, 22.122], [7.31, 8.021, 18.807], [2.87, 6.22, 18.686], [4.306, 3.136, 15.789], [5.649, 7.594, 11.355], [1.475, 1.447, 17.931], [1.27, 2.934, 20.252], [8.169, 9.845, 18.584], [5.988, 7.632, 15.869], [6.554, 8.208, 12.909], [1.602, 3.554, 13.649], [3.175, 8.346, 12.682], [7.913, 3.378, 12.019], [7.19, 5.239, 18.71], [1.422, 7.078, 14.375], [2.525, 8.27, 18.915], [4.795, 9.105, 15.797], [5.312, 8.523, 19.676], [7.793, 6.902, 13.208], [4.851, 5.462, 15.9], [1.054, 0.135, 15.045], [8.432, 5.23, 14.448], [6.511, 10.451, 19.59], [5.801, 0.194, 15.455], [3.98, 1.514, 18.118]]}, "structure_after_r2SCAN": {"cell_angstrom": [10.5, 10.5, 29.0], "elements": "O O O O O Si Si O O O O O O O Si O O Si O O O Si Si Si Si O O Si O O O Si O Si O O O O O O O Si O O O Si O Si O O Si Si O O Si O Si O O Si Si O O O Si O Si O O Si O Si Hf Hf Hf Hf Hf O O O O Hf O O Hf O Hf Hf Hf O O O O Hf O Hf O O O O O O O O O O O O O O O Hf Hf O Hf O Hf O O O Hf O Hf O O O O Hf O Hf O Hf Hf Hf O O O O O O O O O Hf O O O O Te O Te Sm O O O O O Te Sm O Sm Te Sm O O O", "tags": "1110111100111110000111101000101100000110110110000100000100101100011000012121212121222121221112221112222122112112122122121111221111112122122122111111111111111111111111", "positions_angstrom": [[5.353, 9.666, 17.408], [2.223, 7.386, 10.076], [2.004, 4.712, 9.88], [6.349, 4.383, 5.537], [6.82, 9.019, 9.003], [3.215, 6.875, 13.264], [2.877, 5.959, 10.422], [4.271, 5.808, 9.599], [3.03, 7.819, 5.889], [0.044, 4.913, 8.268], [0.064, 0.457, 9.505], [10.272, 3.95, 13.232], [8.091, 0.634, 10.074], [6.084, 4.992, 11.356], [2.863, 9.865, 12.129], [4.617, 9.996, 6.058], [5.6, 1.878, 5.543], [1.66, 4.864, 8.324], [2.139, 3.711, 7.292], [2.944, 5.758, 12.034], [7.453, 9.246, 11.66], [6.589, 3.456, 11.239], [2.444, 8.775, 9.252], [7.954, 4.515, 5.801], [5.705, 6.146, 10.304], [3.749, 8.804, 8.238], [10.024, 2.492, 7.223], [2.183, 3.877, 5.671], [6.55, 3.017, 9.674], [4.959, 3.397, 7.617], [1.864, 10.414, 13.32], [9.178, 2.772, 12.809], [3.728, 3.622, 5.241], [8.817, 10.15, 5.937], [9.662, 0.844, 5.206], [1.021, 2.878, 5.075], [1.15, 9.013, 8.236], [5.574, 2.515, 12.082], [6.709, 6.393, 9.074], [2.187, 6.271, 7.729], [8.455, 2.198, 14.101], [4.181, 1.85, 11.506], [5.723, 0.973, 8.016], [9.269, 8.731, 9.772], [2.424, 9.795, 10.541], [6.803, 7.678, 8.088], [1.872, 5.429, 5.262], [10.202, 9.527, 8.72], [5.679, 7.827, 6.919], [4.194, 0.302, 12.061], [5.149, 3.364, 5.989], [10.038, 2.383, 5.595], [9.385, 9.998, 7.439], [8.171, 4.303, 7.417], [5.798, 0.552, 6.434], [4.226, 1.95, 9.872], [9.48, 3.697, 8.165], [8.848, 3.365, 5.055], [9.884, 1.688, 11.8], [4.233, 8.568, 6.724], [7.863, 9.528, 10.138], [9.355, 2.935, 9.578], [7.244, 10.468, 6.054], [8.555, 5.945, 5.285], [9.135, 7.288, 6.004], [2.88, 2.608, 11.978], [5.36, 2.341, 8.794], [8.223, 7.359, 7.363], [0.26, 7.228, 6.182], [1.817, 6.752, 6.217], [8.934, 8.699, 5.203], [9.512, 1.445, 10.225], [2.136, 1.777, 23.29], [9.692, 7.033, 18.053], [4.73, 3.527, 22.205], [1.306, 5.1, 19.613], [9.979, 7.027, 22.181], [3.594, 6.849, 16.418], [3.614, 5.276, 21.909], [2.802, 4.907, 17.927], [8.859, 5.278, 21.897], [1.706, 6.029, 16.327], [6.101, 3.531, 23.678], [8.543, 10.521, 23.715], [7.395, 1.776, 23.301], [10.069, 1.91, 18.151], [4.731, 7.029, 22.202], [3.402, 3.19, 16.912], [9.977, 10.527, 22.18], [3.288, 3.525, 23.726], [4.721, 6.583, 13.736], [5.278, 6.935, 20.004], [10.01, 10.583, 20.002], [7.396, 5.277, 23.298], [11.346, 3.527, 23.656], [2.14, 5.274, 23.292], [10.583, 4.956, 17.876], [7.714, 2.826, 17.071], [5.45, 5.567, 17.927], [6.141, 1.783, 21.719], [6.141, 8.777, 21.718], [8.544, 7.027, 23.712], [3.286, 7.027, 23.718], [4.888, 10.706, 19.983], [8.86, 8.776, 21.894], [11.388, 1.78, 21.7], [2.122, 10.568, 19.668], [10.21, 3.616, 20.093], [11.388, 8.781, 21.702], [2.015, 4.174, 15.676], [2.917, 9.988, 16.172], [7.397, 8.774, 23.296], [3.572, 10.671, 18.244], [8.544, 3.528, 23.714], [2.14, 8.778, 23.289], [10.338, 7.004, 20.012], [4.729, 10.53, 22.201], [6.1, 10.53, 23.673], [7.522, 3.379, 19.673], [3.285, 10.528, 23.722], [6.914, 2.678, 15.378], [10.175, 6.682, 15.972], [9.051, 3.671, 18.377], [1.417, 7.024, 18.059], [11.347, 7.028, 23.656], [6.1, 7.029, 23.678], [5.058, 3.652, 20.07], [6.059, 1.925, 19.559], [7.461, 4.685, 14.982], [1.493, 8.526, 19.638], [10.683, 9.035, 18.086], [6.413, 5.136, 19.636], [9.977, 3.528, 22.182], [1.047, 1.824, 19.561], [3.612, 1.779, 21.906], [11.388, 5.275, 21.704], [2.856, 1.994, 14.879], [3.615, 8.781, 21.908], [6.138, 5.282, 21.719], [2.539, 6.711, 20.149], [11.344, 10.533, 23.655], [8.859, 1.776, 21.903], [8.271, 8.516, 18.461], [3.777, 6.687, 18.496], [5.019, 3.584, 15.696], [5.493, 7.508, 11.161], [2.208, 1.649, 17.576], [2.227, 3.352, 19.803], [9.142, 10.385, 18.271], [6.658, 8.091, 15.545], [6.346, 8.124, 12.758], [2.046, 3.916, 13.473], [3.208, 8.366, 12.646], [8.052, 3.515, 11.882], [8.152, 5.687, 18.571], [1.977, 6.405, 14.202], [3.386, 8.669, 18.699], [5.494, 9.591, 15.545], [6.299, 8.943, 19.434], [7.696, 6.913, 12.945], [5.656, 5.898, 15.728], [1.735, 0.543, 15.202], [9.136, 5.774, 14.23], [7.473, 10.97, 19.223], [6.539, 0.636, 15.382], [4.76, 1.898, 17.941]]}, "notes_on_the_results": {"known_limit": "Where our DFT code holds a lanthanide's 4f shell in the core, it uses pslibrary's PAW files with an added f projector. That projector was set by agreement with VASP, so a repeat in VASP isn't wholly independent. "}, "run_times": ["melt and quench of 2 cells with the learned potential PET-MAD, 64 runs (166 atoms): 2,149 to 7,914 s each on 4 vCPUs (AMD EPYC, Intel Xeon).", "r²SCAN relaxation in our DFT code, 128 runs (166 atoms): 129 to 959 s each on 16 vCPUs (AMD EPYC, Intel Xeon).", "HSE06 single point in our DFT code, 4 runs (166 atoms): 522 to 1,186 s each on 16 vCPUs (AMD EPYC, Intel Xeon)."]}